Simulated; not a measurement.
{"formula": "Ni6Pd2N", "space_group": "Fm-3m", "property": "magnetic ground state among collinear orders", "method": {"name": "r²SCAN", "program": "dft", "known_error": "On metals of V to Ni other than oxides and halides in our tests, it told rightly whether a magnet has a net moment or is an antiferromagnet in 82 of 96, made strong magnets' net moments 14% too large on average, and gave moments to 13 of 22 that have no magnetic order. Its competing phases and elements may have used any of our builds. Put on one zero, their energies agreed within 0.13 meV per atom in nine of ten, but about one magnetic run in fifty ended in another state."}, "notes": ["The moments are spins alone, and a site's is that within a sphere whose radius is about 0.4 of its atom's shortest bond.", "Moments that are too large can reverse the polarisation's sign, as they do in iron.", "In our tests r²SCAN made most magnetic metals' net moments too large, a few by over half. A weak moment can be several times too large, and even a large one may not be real."], "caution": "Some of these results are doubtful; see the notes after them.", "structure": {"cell": {"a": 7.365}, "sites": [["Ni", "24e", 0.2573, 0, 0], ["Pd", "8c", 0.25, 0.25, 0.25], ["N", "4a", 0, 0, 0]], "relaxed_in": "r²SCAN", "starting_structure": "a calculated one from the Alexandria database"}, "values": {"magnetic_order": "ferromagnetic", "kind_of_order_is_decided_in_this_method": true, "net_moment_μB_per_formula_unit": 4.52, "magnetisation_T": 0.53, "site_moments_μB": {"Ni": 0.66, "Pd": 0.34, "N": 0.05}, "spin_polarisation_at_fermi_level_percent": -53, "list_of_orders": [{"order": "parallel spins", "energy_meV_per_magnetic_atom": 0}, {"order": "spins opposed in none of the Ni–Ni pairs at 2.53 Å, 1/4 of the Ni–Pd pairs at 2.60 Å, half of the Ni–Ni pairs at 2.68 Å and all at 3.79 Å (0.2 μB on Pd)", "energy_meV_per_magnetic_atom": 9.1}, {"order": "spins opposed in none of the Ni–Ni pairs at 2.53 Å, 2/3 at 2.68 Å and none at 3.79 Å (0.4 μB on Ni and no moment on Pd)", "energy_meV_per_magnetic_atom": 13.9}]}, "ground_state": {"method": "r²SCAN", "program": "dft", "energy_above_hull_meV_per_atom": 61}, "notes_on_the_results": {"notes": ["By their coarse meshes of k-points, the list's energies can be several meV off.", "The polarisation is averaged over about 0.1 eV, and is negative since it favours the minority spin.", "The pairs that N bridges at over 140° are Ni–N–Ni at 3.79 Å (180°).", "This is the lowest state found from 13 collinear starts. The list's distances and energies, per Ni or Pd atom, are from rougher runs with fewer k-points, on the structure relaxed from parallel spins. With the two compared states relaxed and with the full k-points, the best other state, which has no moments, lies 11.7 meV per Ni or Pd atom higher. An order that turns over less often, as with two layers up and two down, or unevenly, as with one spin in four, lies closer to parallel spins, at +7.8 meV per Ni or Pd atom with the full k-points, but isn't counted as the best other state. The list leaves out further states, from +14.7 up."]}}